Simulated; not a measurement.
{"material": "amorphous Nb₇₂Ge₁₄Zr₁₄ oxide", "family": "optical oxide films and glasses", "design": {"base": "Nb", "second": "Ge", "second_percent": 14, "third": "Zr", "third_percent": 14, "fourth": null, "fourth_percent": 0}, "nominal_atomic_percent": {"Ge": 4.17, "Nb": 21.43, "O": 70.24, "Zr": 4.17}, "method": "One cell of this glass, which learned potentials quenched from the melt and DFT then relaxed. One cell's values scatter about the glass's. Springs kept the hot anions from pairing. So fast a quench leaves more disorder than a real glass has, and the composition may really crystallise or unmix. VASP then calculated the cells in r²SCAN+rVV10 at one k-point, without spin. A cell counts as relaxed if no force is over 0.15 eV/Å. A learned potential proposes how the ions follow a strain or a field, and directions in which it slides are pinned. That can leave one cell's modulus a fifth too high. The moduli are Voigt's averages, an upper bound. Neighbours are counted within 1.32 times the cation's usual distance to its three nearest anions, and their means are over the cations. The mean bond length averages each kind of bond's median. The formation energy is from the elements' crystals and molecules, whose runs had their own cutoff and k-meshes, with no correction. The electrons' responses are plain r²SCAN's. The spectrum is of independent electrons on a finer mesh, with the empty bands raised by HSE06's shift. Tauc's line is fitted where α is 30,000 to 200,000 per cm, and no gap is given where it ends well below the cells' lowest transitions. The index is at 633 nm, from ε∞ in a finite field, with that spectrum's dispersion.", "check_against_measurements": {"summary": "Against measurements on dense films and bulk glasses of oxides and oxynitrides, this method's mean error, and its root-mean-square error in a change, were: density 1% low and 5% (45 cases); Young's modulus 18% low and 21% (29 cases); index 1% high and 3% (34 cases); dielectric constant κ 3% low and 37% (76 cases); Tauc gap 13% low and 23% (31 cases, and 1 with no value). Over amorphous materials of all sorts, they were 1% high and 2% for 50 bond lengths, and 1% high and 13% for 53 coordination numbers. No formation energy or thermal conductivity was compared.", "properties": {"density": {"bar": "met", "least_change_taken_as_resolved": "12%"}, "Young's modulus": {"bar": "missed, with an error in a change of 21% (23% among films), against a bar of 11% and 64% for predicting no change", "least_change_taken_as_resolved": "26%"}, "refractive index": {"bar": "missed, with an error in a change of 4.1% among films, against a bar of 3.5% and 19% for predicting no change", "least_change_taken_as_resolved": "7%"}, "dielectric constant κ": {"bar": "missed, with an error in a change of 37% (45% among films), against a bar of 15% and 90% for predicting no change", "least_change_taken_as_resolved": "57%"}, "Tauc gap": {"bar": "missed, with an error in a change of 23%, against a bar of 9% and 39% for predicting no change", "least_change_taken_as_resolved": "26%"}, "mean bond length": {"bar": "missed, with an error in a change of 2.7% among films, against a bar of 2% and 22% for predicting no change", "least_change_taken_as_resolved": "4%"}, "mean coordination number": {"bar": "missed, with an error in a change of 13% (15% among films), against a bar of 10% and 69% for predicting no change", "least_change_taken_as_resolved": "17%"}}}, "atoms_in_the_cell": {"Ge": 4, "Nb": 22, "O": 71, "Zr": 4}, "density_g_per_cm3": 4.384, "youngs_modulus_gpa": 68.701, "mean_coordination": 5.633, "mean_bond_length_angstrom": 1.978, "formation_energy_ev_per_atom": -2.788, "static_dielectric_constant": 20.558, "refractive_index": 2.103, "tauc_gap_ev": 4.256, "bulk_modulus_gpa": 57.431, "shear_modulus_gpa": 26.411, "electronic_dielectric_constant": 4.21, "hse06_gap_between_levels_at_gamma_ev": 4.285, "failures": [], "structure_from_the_learned_potential": {"cubic_cell_side_angstrom": 11.489, "positions_angstrom": {"Ge": [[4.899, 4.533, 5.142], [10.211, 7.665, 6.801], [2.701, 6.511, 6.045], [0.233, 6.02, 4.75]], "Nb": [[0.186, 4.918, 0.476], [0.59, 2.734, 5.18], [9.194, 7.17, 2.63], [9.018, 2.172, 3.534], [4.906, 9.855, 10.186], [8.229, 9.607, 0.336], [6.924, 7.104, 8.993], [2.747, 10.4, 1.215], [10.019, 10.292, 3.532], [10.343, 8.743, 9.518], [10.964, 11.177, 7.014], [8.404, 3.086, 0.686], [4.269, 1.355, 9.863], [0.252, 8.002, 0.937], [5.042, 10.609, 4.34], [9.597, 0.95, 9.625], [4.019, 1.499, 6.125], [1.521, 6.646, 9.184], [5.928, 0.485, 1.332], [6.782, 4.154, 9.522], [7.378, 1.619, 6.733], [2.978, 9.56, 7.49]], "O": [[2.364, 0.794, 1.857], [10.791, 10.316, 5.251], [0.016, 7.512, 5.672], [9.978, 9.324, 7.411], [5.641, 5.546, 9.149], [11.047, 1.224, 10.874], [0.589, 5.139, 10.197], [8.645, 2.458, 10.143], [3.065, 10.889, 9.241], [10.584, 5.982, 3.477], [10.711, 8.639, 2.492], [8.742, 10.475, 1.788], [1.279, 10.936, 7.303], [10.428, 3.125, 4.065], [7.802, 6.327, 3.403], [9.854, 1.871, 1.764], [5.279, 2.839, 10.135], [10.953, 10.548, 9.158], [8.09, 5.521, 9.201], [1.725, 8.553, 8.34], [4.309, 0.11, 0.054], [8.527, 8.307, 9.672], [0.512, 7.952, 10.466], [1.294, 11.055, 0.03], [8.869, 6.836, 6.149], [7.371, 1.335, 0.669], [8.763, 8.603, 3.957], [10.365, 6.572, 1.0], [7.844, 3.279, 2.514], [4.904, 2.022, 1.61], [9.881, 4.179, 0.439], [6.705, 7.626, 7.306], [2.452, 1.832, 10.124], [7.006, 2.954, 8.007], [8.12, 7.92, 1.153], [10.239, 9.16, 11.443], [3.788, 10.909, 5.95], [11.205, 1.259, 8.378], [1.288, 6.385, 1.115], [8.822, 0.659, 7.619], [11.133, 1.281, 5.853], [6.089, 0.48, 5.996], [7.113, 4.215, 11.429], [1.645, 9.032, 1.808], [1.371, 2.473, 3.542], [3.571, 9.251, 11.444], [2.324, 2.288, 6.059], [6.137, 5.719, 5.189], [11.3, 11.276, 2.613], [5.936, 9.072, 4.741], [8.663, 11.046, 10.382], [0.26, 4.519, 5.716], [3.089, 6.551, 9.837], [1.952, 6.237, 4.464], [6.005, 8.243, 10.197], [6.29, 0.003, 3.128], [1.652, 6.098, 7.387], [5.657, 11.436, 9.466], [3.981, 10.232, 2.824], [8.108, 2.493, 5.334], [4.521, 9.114, 8.386], [8.943, 0.324, 3.996], [0.949, 3.315, 1.054], [3.819, 5.228, 6.317], [4.072, 1.17, 4.148], [3.215, 8.187, 6.133], [5.278, 2.954, 5.881], [10.722, 7.144, 8.434], [6.344, 10.209, 0.329], [4.167, 1.532, 7.957], [4.095, 4.075, 3.667]], "Zr": [[0.384, 1.239, 1.279], [3.367, 2.416, 2.818], [1.241, 0.316, 9.586], [7.216, 7.352, 5.14]]}}, "structure_relaxed_by_dft": {"cubic_cell_side_angstrom": 11.325, "positions_angstrom": {"Ge": [[4.861, 4.379, 4.973], [10.103, 7.357, 6.761], [2.677, 6.23, 5.992], [0.166, 5.788, 4.651]], "Nb": [[0.251, 4.844, 0.702], [0.447, 2.67, 5.424], [9.049, 6.929, 2.472], [8.787, 2.079, 3.576], [4.862, 9.822, 10.089], [7.967, 9.338, 0.185], [6.829, 7.192, 8.821], [2.727, 10.415, 1.189], [9.774, 10.045, 3.397], [10.345, 8.603, 9.432], [10.85, 10.825, 6.802], [8.233, 3.051, 0.716], [4.311, 1.467, 9.548], [0.357, 7.912, 1.007], [5.138, 10.542, 4.29], [9.325, 0.997, 9.384], [3.763, 1.356, 5.964], [1.57, 6.448, 9.168], [5.71, 0.588, 1.383], [6.727, 4.297, 9.41], [6.896, 1.737, 6.681], [3.026, 9.294, 7.397]], "O": [[2.129, 0.845, 1.942], [10.619, 9.933, 5.093], [0.032, 7.299, 5.563], [9.858, 9.043, 7.318], [5.567, 5.72, 9.021], [10.915, 1.379, 10.549], [0.704, 4.974, 10.27], [8.466, 2.547, 9.979], [3.105, 10.823, 8.918], [10.56, 5.661, 3.21], [10.597, 8.343, 2.534], [8.478, 10.118, 1.727], [1.304, 10.641, 7.083], [10.262, 2.963, 4.045], [7.795, 6.006, 3.355], [9.572, 1.72, 1.735], [5.251, 2.963, 9.978], [10.803, 10.42, 8.985], [8.022, 5.686, 9.041], [1.725, 8.357, 8.239], [4.155, 0.256, 11.274], [8.509, 8.259, 9.582], [0.653, 7.846, 10.384], [1.311, 11.031, 11.219], [8.802, 6.502, 6.042], [7.114, 1.413, 0.581], [8.561, 8.349, 3.821], [10.284, 6.459, 0.84], [7.652, 3.218, 2.527], [4.642, 2.1, 1.571], [9.867, 4.0, 0.612], [6.782, 7.755, 7.116], [2.49, 1.969, 9.619], [6.891, 3.273, 7.831], [7.958, 7.634, 1.043], [10.147, 9.036, 0.001], [3.689, 10.669, 5.831], [10.916, 1.214, 8.049], [1.374, 6.325, 1.303], [8.273, 0.835, 7.669], [10.867, 1.028, 5.61], [5.987, 0.312, 5.714], [7.097, 4.357, 11.324], [1.67, 9.056, 1.861], [1.483, 2.776, 3.982], [3.472, 9.191, 11.234], [2.104, 2.029, 6.433], [5.991, 5.665, 5.127], [11.026, 10.989, 2.409], [5.909, 8.943, 4.528], [8.524, 10.954, 10.306], [11.297, 4.45, 5.848], [3.147, 6.444, 9.812], [1.909, 5.91, 4.427], [6.22, 8.382, 10.223], [6.305, 0.284, 3.153], [1.683, 5.867, 7.388], [5.7, 0.007, 9.364], [4.152, 10.421, 2.558], [7.884, 2.412, 5.316], [4.539, 8.814, 8.386], [8.773, 0.215, 3.974], [1.155, 3.232, 1.353], [3.738, 4.878, 6.222], [3.725, 1.349, 4.116], [3.267, 7.891, 6.077], [5.243, 2.785, 5.635], [10.637, 6.92, 8.411], [6.148, 10.163, 0.444], [4.729, 1.567, 7.667], [4.075, 4.13, 3.445]], "Zr": [[0.21, 1.192, 1.16], [3.021, 2.684, 2.581], [1.22, 0.445, 9.298], [7.188, 7.193, 5.046]]}}, "run_times": ["melt and quench on the learned potential PET-MAD-S 1.6 (with VASP's single points, to correct its pressure), 6 runs (97 to 104 atoms): 8,528 to 11,333 s each on 4 vCPUs (AMD EPYC).", "r²SCAN+rVV10 relaxation in VASP, 6 runs (97 to 104 atoms): 852 to 2,145 s each on 16 vCPUs (AMD EPYC, Intel Xeon).", "r²SCAN response to a field in VASP, 4 runs (97 to 101 atoms): 3,506 to 5,817 s each on 16 vCPUs (AMD EPYC, Intel Xeon).", "r²SCAN response to a field in VASP (again, by damped steps, as the Born charges had missed their sum rule) (101 atoms): 7,959 s on 16 vCPUs (AMD EPYC).", "r²SCAN+rVV10 force constants in VASP, 4 runs (97 to 101 atoms): 1,032 to 1,455 s each on 16 vCPUs (AMD EPYC, Intel Xeon).", "r²SCAN+rVV10 elastic constants in VASP, 6 runs (97 to 104 atoms): 1,633 to 4,077 s each on 16 vCPUs (AMD EPYC, Intel Xeon).", "HSE06 levels in VASP, 4 runs (97 to 101 atoms): 211 to 520 s each on 16 vCPUs (AMD EPYC, Intel Xeon).", "r²SCAN optical spectrum in VASP, 4 runs (97 to 101 atoms): 535 to 1,979 s each on 16 vCPUs (AMD EPYC, Intel Xeon)."]}